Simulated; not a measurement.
{"formula": "MnMo2F12", "space_group": "P-1", "property": "one free layer's structure and bands, and the energy to peel it off the crystal", "method": {"name": "r²SCAN+U+rVV10 (U = 1.7 eV on Mn and 2.7 eV on Mo), with HSE06 for the gap that is marked so", "program": "dft", "known_error": "Layers with moments or a Hubbard U are all but untested against measurement, and in our tests of r²SCAN+rVV10 on others its exfoliation energies lay within the wide scatter of measurements for three crystals and 35% under the one measurement for a fourth, the gaps of 11 monolayers were on average a fifth narrower than tunnelling spectra give on a substrate (which itself narrows them), and the ionisation energies of three dichalcogenides were within 0.15 eV of the usual values on a substrate, so that with the narrow gaps their affinities came out 0.4 to 0.6 eV too large, while wide-gap BN's ionisation energy was 1.5 eV too small. Those tests were all without HSE06."}, "notes": ["The gap is called direct or indirect in the zone of the layer's magnetic cell.", "Here k is in the reciprocal vectors of the layer's cell.", "The layer's gap and levels depend on the Hubbard U, and on the program: in our tests on three such layers, two programs' gaps differed by 0.03 to 0.5 eV.", "The layer's values leave out spin–orbit coupling.", "The free layer keeps the order of spins that it has within the crystal, and no other was tried.", "The shortest contact between the crystal's layers is F–F.", "The layer was relaxed with about 14 Å of vacuum between its images, keeping its symmetry, and wasn't tested for distortions or unstable vibrations. Its cell is converged to about 0.3% by its stress, with any steps made between relaxations in fixed cells.", "The space group and the ground state are the bulk crystal's, as are the sizes of the errors in the later notes, though their warnings about the method hold for the layer too.", "The remaining notes are on the crystal's structure and ground state.", "r²SCAN+U+rVV10 can choose the wrong magnetic order, or give one to a crystal that really has none."], "caution": "Some of these results are doubtful; see the notes after them.", "structure": {"free_layer": {"layer_group_in_its_standard_setting": "p-1", "cell": {"a": 4.952, "b": 9.76, "gamma": 89.5}, "columns": ["element", "x", "y", "height_Å", "moment_within_its_sphere_μB"], "atoms": [["Mn", 0.25, 0.25, 0.0, -4.23], ["Mn", 0.75, 0.75, 0.0, 4.23], ["Mo", 0.2366, 0.9377, -2.271, 0.5], ["Mo", 0.7366, 0.4377, -2.271, -0.5], ["Mo", 0.2635, 0.5623, 2.271, 0.5], ["Mo", 0.7634, 0.0623, 2.271, -0.5], ["F", 0.4435, 0.9851, -3.687, 0.0], ["F", 0.9435, 0.4851, -3.687, 0.0], ["F", 0.0674, 0.7972, -3.188, 0.05], ["F", 0.5674, 0.2972, -3.188, -0.05], ["F", 0.4281, 0.5421, -2.354, -0.01], ["F", 0.9281, 0.0421, -2.354, 0.01], ["F", 0.0422, 0.3248, -1.695, -0.03], ["F", 0.5422, 0.8248, -1.695, 0.03], ["F", 0.3847, 0.0844, -1.138, 0.0], ["F", 0.8847, 0.5844, -1.138, 0.0], ["F", 0.0861, 0.8655, -0.601, 0.02], ["F", 0.586, 0.3655, -0.601, -0.02], ["F", 0.4139, 0.6345, 0.601, 0.02], ["F", 0.914, 0.1345, 0.601, -0.02], ["F", 0.1153, 0.4156, 1.138, 0.0], ["F", 0.6153, 0.9156, 1.138, 0.0], ["F", 0.4578, 0.1752, 1.695, -0.03], ["F", 0.9578, 0.6752, 1.695, 0.03], ["F", 0.0719, 0.9579, 2.354, -0.01], ["F", 0.5719, 0.4579, 2.354, 0.01], ["F", 0.4326, 0.7028, 3.188, 0.05], ["F", 0.9326, 0.2028, 3.188, -0.05], ["F", 0.0566, 0.5149, 3.687, 0.0], ["F", 0.5565, 0.0149, 3.687, 0.0]], "relaxed_in": "r²SCAN+U+rVV10 (U = 1.7 eV on Mn and 2.7 eV on Mo)"}, "bulk_crystal": {"cell": {"a": 5.006, "b": 5.494, "c": 8.649, "alpha": 73.32, "beta": 88.65, "gamma": 62.78}, "sites": [["Mn", "1a", 0, 0, 0], ["Mo", "2i", 0.2644, 0.5194, 0.7266], ["F", "2i", -0.004, 0.2519, 0.1397], ["F", "2i", 0.0818, 0.2653, 0.7956], ["F", "2i", 0.0311, 0.2779, 0.4456], ["F", "2i", 0.4559, 0.7269, 0.3755], ["F", "2i", 0.4767, 0.7188, 0.7161], ["F", "2i", 0.4706, 0.736, 0.0685]], "relaxed_in": "r²SCAN+U+rVV10 (U = 1.7 eV on Mn and 2.7 eV on Mo)", "starting_structure": "a calculated one from the Open Quantum Materials Database"}}, "values": {"exfoliation_energy_meV_per_Å2": 16.3, "exfoliation_energy_meV_per_atom": 27, "layer_band_gap_eV": 1.78, "layer_gap_is_direct": true, "layer_valence_top_at": "k = (0, 0.5)", "layer_conduction_bottom_at": "k = (0, 0.5)", "layer_band_gap_hse06_eV": 2.38, "layer_ionisation_energy_eV": 7.7, "layer_electron_affinity_eV": 5.93, "layer_magnetic_order": "antiferromagnetic", "layer_thickness_between_outermost_nuclei_Å": 7.37, "layer_strain_when_freed_percent": {"least": -1.3, "greatest": 0.1}, "layer_spacing_in_the_crystal_Å": 8.22, "shortest_contact_between_layers_Å": 2.65}, "ground_state": {"method": "r²SCAN+U+rVV10", "program": "dft", "energy_above_hull_meV_per_atom": 4, "magnetic_order": "antiferromagnetic", "kind_of_order_is_decided_in_this_method": false}, "notes_on_the_results": {"notes": ["Where the edges lie is less sure than the gap, since other valleys may come close.", "In HSE06, by the DFT code, at the same positions and without spin–orbit coupling, the layer's gap is 2.38 eV. The crystal's gap in HSE06 is 2.34 eV.", "The cell given is the layer's magnetic one, with 2 times the area of its chemical cell.", "Its electrons with a Hubbard U keep the orbitals that they fill in the crystal.", "The remaining notes are on the crystal's structure and ground state.", "The magnetic order is undecided, since the lowest states are too close to rank with confidence.", "The gap in r²SCAN+U+rVV10 may be too narrow, but a U on Mo or W can also open a gap in a crystal that is really a metal."]}, "run_times": {"this_property": ["r²SCAN+U+rVV10 single point, 8 runs (30 atoms, spin-polarised): from 17 s (60 k-points) to 41 s (15 k-points, cell with vacuum) on 16 vCPUs (AMD EPYC), summing to 3.2 min.", "r²SCAN+U+rVV10 relaxation in a fixed cell, 5 runs (30 atoms, 15 k-points, spin-polarised, cell with vacuum): from 59 s to 82 s (both of those: 7 steps) on 16 vCPUs (AMD EPYC), summing to 5.9 min.", "r²SCAN+U+rVV10 single point with band energies, 2 runs (30 atoms, 15 k-points, spin-polarised, cell with vacuum): 59 s (bands at 14 k-points) and 2.3 min (bands at 63 k-points) on 16 vCPUs (AMD EPYC).", "HSE06 single point with band energies (30 atoms, 6 k-points, bands at 5 k-points, spin-polarised, cell with vacuum): 83 s on 32 vCPUs (AMD EPYC).", "HSE06 single point with band energies (30 atoms, 24 k-points, bands at 4 k-points, spin-polarised): 81 s on 16 vCPUs (AMD EPYC).", "Together these used 4.4 vCPU-hours."]}}